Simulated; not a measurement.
{"material": "amorphous Si₅₄B₄₆ at 2.267 g/cm³", "family": "covalent amorphous films", "design": {"base": "B", "second": "Si", "second_percent": 54, "third": null, "third_percent": 0, "fourth": null, "fourth_percent": 0, "packing": 96}, "nominal_atomic_percent": {"B": 46.0, "Si": 54.0}, "method": "Learned potentials (NEPs) cooled 6 melts of about 100 atoms (starting temperature 2300 to 2600 K) at 5.1 to 5.7 K/ps, at the design's density. Of several coolings of each, the amorphous one of lowest energy was annealed by the learned potential PET-MAD. The amorphous ones were 6 from NEP89. r²SCAN+rVV10 then relaxed each glass's atoms at 0 K. Springs hindered gas molecules from forming while it was hot, and where there is Si they also hinder any O from bonding to C or H. The density is an input. So fast a quench leaves far more dangling bonds than a real film has, and the composition may really crystallise or unmix. VASP then calculated the cells in r²SCAN+rVV10 at one k-point, without spin. A cell counts as relaxed if no force is over 0.15 eV/Å. A learned potential proposes how the ions follow a strain or a field, and directions in which it slides are pinned. That can leave one cell's modulus a fifth too high. The moduli are Voigt's averages, an upper bound. Neighbours are counted within 0.4 Å of the sum of their covalent radii but not across four-membered rings, and their means are over the atoms other than hydrogen. The mean bond length averages each kind of bond's median, and leaves out bonds to hydrogen. The formation energy is from the elements' crystals and molecules, whose runs had their own cutoff and k-meshes, with no correction. The electrons' responses are plain r²SCAN's. The spectrum is of independent electrons on a finer mesh, with the empty bands raised by HSE06's shift. The index is at 633 nm, from ε∞ in a finite field, with that spectrum's dispersion. A defect's absorption can pull a cell's index below √ε∞.", "check_against_measurements": {"summary": "Against measurements on deposited films, at their measured densities, this method's mean error, and its root-mean-square error in a change, were: Young's modulus 15% high and 31% (9 cases, and 4 with no value); index 31% high and 76% (10 cases, and 7 with no value); dielectric constant κ 4% low and 23% (13 cases, and 1 with no value). Over amorphous materials of all sorts, they were 1% high and 2% for 50 bond lengths, and 1% high and 13% for 53 coordination numbers. The index did no better than predicting no change. No formation energy or thermal conductivity was compared.", "properties": {"Young's modulus": {"bar": "missed, with an error in a change of 31%, against a bar of 22% and 143% for predicting no change", "least_change_taken_as_resolved": "37%"}, "dielectric constant κ": {"bar": "missed, with an error in a change of 23%, against a bar of 15% and 40% for predicting no change", "least_change_taken_as_resolved": "27%"}, "mean bond length": {"bar": "missed, with an error in a change of 2.7% among films, against a bar of 2% and 22% for predicting no change", "least_change_taken_as_resolved": "4%"}, "mean coordination number": {"bar": "missed, with an error in a change of 13% (15% among films), against a bar of 10% and 69% for predicting no change", "least_change_taken_as_resolved": "17%"}}, "failed": {"refractive index": "an error in a change of 76%, against a bar of 3.5% and 18% for predicting no change"}}, "density_g_per_cm3": {"mean": 2.267, "standard_error": 0.0, "cells": 6}, "youngs_modulus_gpa": {"mean": 143.316, "standard_error": 2.354, "cells": 6}, "mean_coordination": {"mean": 4.723, "standard_error": 0.031, "cells": 6}, "mean_bond_length_angstrom": {"mean": 2.065, "standard_error": 0.003, "cells": 6}, "formation_energy_ev_per_atom": {"mean": 0.3, "standard_error": 0.005, "cells": 6}, "pressure_gpa": {"mean": -4.023, "standard_error": 0.47, "cells": 6}, "reuss_lower_bound_on_youngs_modulus_gpa": 138.547, "neighbours": {"B": {"B": {"number": 3.667, "median_distance_angstrom": 1.791}, "Si": {"number": 1.775, "median_distance_angstrom": 2.071}}, "Si": {"B": {"number": 1.512, "median_distance_angstrom": 2.071}, "Si": {"number": 2.599, "median_distance_angstrom": 2.386}}}, "notes_on_the_results": {"remarks": ["Cell 1 gave no response to a field. Its gap in r²SCAN is under 0.25 eV, which is too narrow for a finite field.", "Cell 2 gave no response to a field. Its gap in r²SCAN is under 0.25 eV, which is too narrow for a finite field.", "Cell 3 gave no response to a field. Its ε∞ was very uneven or far too large, as a level in the gap can make it, and is left out.", "Cell 4 gave no response to a field. Its gap in r²SCAN is under 0.25 eV, which is too narrow for a finite field.", "HSE06's highest filled and lowest empty levels at Γ, which may be a defect's, lie 0.33, 0.22, 0.31, 0.39 eV apart in the cells. It puts the six levels on each side of the gap 0.33 eV further apart, on average, than r²SCAN does."]}, "run_times": ["melt and quenches on learned NEPs in LAMMPS, and an anneal on PET-MAD-S 1.6, 6 runs (100 atoms): 2,194 to 4,531 s each on 4 vCPUs (AMD EPYC, Intel Xeon).", "r²SCAN+rVV10 relaxation in VASP, 6 runs (100 atoms): 319 to 871 s each on 16 vCPUs (AMD EPYC, Intel Xeon).", "r²SCAN response to a field in VASP, with no result, 3 runs: 39 to 54 s each on 16 vCPUs (AMD EPYC, Intel Xeon).", "r²SCAN+rVV10 elastic constants in VASP, 6 runs (100 atoms): 568 to 1,087 s each on 16 vCPUs (AMD EPYC).", "HSE06 levels in VASP, 4 runs (100 atoms): 44 to 87 s each on 16 vCPUs (AMD EPYC, Intel Xeon).", "r²SCAN optical spectrum in VASP, 4 runs (100 atoms): 339 to 391 s each on 16 vCPUs (AMD EPYC).", "r²SCAN response to a field in VASP (100 atoms): 1,784 s on 16 vCPUs (AMD EPYC).", "r²SCAN+rVV10 force constants in VASP (100 atoms): 391 s on 16 vCPUs (AMD EPYC)."]}